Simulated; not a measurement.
{"formula": "La2NiIrO6", "space_group": "P-1", "property": "band gap", "method": {"name": "HSE06, without phonons or spin–orbit coupling", "program": "The DFT code (and the DFT code for the ground state's spin–orbit coupling)", "known_error": "In our tests on 44 magnetic insulators of 3d metals, HSE06 missed the measured gap, mostly an edge of absorption, by 0.7 eV on average, and was usually too wide."}, "notes": ["Whether the gap is direct is judged in the zone of the magnetic cell, which is twice as large as the crystal's primitive cell and folds its bands.", "HSE06 with spin–orbit coupling isn't set up here for magnets.", "Spin–orbit coupling, which is left out, may change this gap.", "An atomic sphere holds only a third to three quarters of a 4d or 5d ion's spin.", "The remaining notes are on the crystal's structure and ground state.", "The magnetic orders were compared without spin–orbit coupling, which is strong on Ir, and can change which is lowest.", "r²SCAN+U can choose the wrong magnetic order, or give one to a crystal that really has none."], "caution": "Some of these results are doubtful; see the notes after them.", "structure": {"cell": {"a": 5.47, "b": 5.478, "c": 5.532, "alpha": 61.57, "beta": 62.68, "gamma": 62.8}, "sites": [["La", "2i", 0.252, 0.2523, 0.2444], ["Ni", "1a", 0, 0, 0], ["Ir", "1h", 0.5, 0.5, 0.5], ["O", "2i", 0.1743, 0.3328, 0.7679], ["O", "2i", 0.2476, 0.8353, 0.6638], ["O", "2i", 0.3276, 0.7272, 0.1787]], "relaxed_in": "r²SCAN+U (U = 2.4 eV on Ni)", "starting_structure": "a calculated one from the Alexandria database"}, "values": {"band_gap_eV": 1.51, "gap_type": "indirect", "least_direct_gap_eV": 1.64, "band_gap_with_spin_orbit_eV": null, "sizes_of_the_largest_moments_within_atomic_spheres_μB": {"Ni": 1.69, "Ir": 0.51}}, "ground_state": {"method": "r²SCAN+U", "program": "The DFT code, and the DFT code for spin–orbit coupling, in r²SCAN's locally collinear form", "energy_above_hull_meV_per_atom": 11, "band_gap_eV": 0.28, "band_gap_with_spin_orbit_eV": 0.4, "magnetic_order": "antiferromagnetic"}, "notes_on_the_results": {"notes": ["HSE06 can hold up moments and open a false gap in a compound of a 4d or 5d metal that is really a metal, as many ruthenates and molybdates are.", "The remaining notes are on the crystal's structure and ground state.", "The crystal's relaxation began in space group R-3 with 10 atoms in the primitive cell, and didn't keep that symmetry.", "The crystal lies 11 meV per atom above another structure of this formula, one from the Materials Project in space group P2_1/c.", "That build's U acts on slightly different orbitals, and its runs started from the ground state's moments, but not from its filling of the orbitals. The two runs' gaps are 0.42 eV with the coupling and 0.30 eV without it, and the gap that is given adds that change to the ground state's own. With the coupling, single spins ended up to 26° from their starting order and axis, so its changes include that. The spins' common axis was held where it started, and another may be lower in energy.", "With spin–orbit coupling, Ir's spin density can point many ways within each atom, and r²SCAN has no unique form for that. The run with it takes the locally collinear form, which follows the spin's direction at each point. The gap and Ir's spin can depend strongly on that choice, and on the code. The projected form, which is the DFT code's default and takes only the spin along one axis, tends to give narrower gaps, and the multicollinear form wider ones. None is known to be the most accurate."]}, "run_times": {"this_property": ["HSE06 single point with band energies, 2 runs (20 atoms, 36 k-points, bands at 8 k-points, spin-polarised): 79 to 81 s each on 16 vCPUs (AMD EPYC)."]}}